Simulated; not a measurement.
{"formula": "Ag2Te3", "space_group": "Immm", "property": "Bader charges", "method": {"name": "r²SCAN+rVV10, with Bader's analysis of the density", "program": "our DFT code", "known_error": "In our tests on over 100 crystals, our DFT code's and VASP's mean charges of an element differed by 0.01 e in the median, and by about 0.3 e at most, in perchlorates, where our DFT code's match a calculation with all the electrons."}, "notes": ["Sites are numbered by element in the order of the structure's list, and are given only where an element's atoms differ by 0.05 e or more.", "A Bader charge is not an oxidation state: in a salt it's usually smaller, and in an alloy it also counts how the atoms share the space.", "Our own script averages the atoms' charges, and gives any maximum of the density on a bond between two like atoms of a non-metal or metalloid to those atoms.", "Electrons between the atoms, as in an electride, count as an atom's unless the density has a maximum there.", "The values leave out spin–orbit coupling."], "values": {"mean_charges_e": {"Ag": 0.15, "Te": -0.1}, "charges_of_unlike_sites_e": {"Te1": -0.04, "Te2": -0.13}, "mean_basin_volumes_Å3": {"Ag": 22.2, "Te": 32.2}}, "structure": {"cell": {"a": 3.206, "b": 8.689, "c": 10.132}, "sites": [["Ag", "4g", 0, 0.2742, 0], ["Te", "2b", 0, 0.5, 0.5], ["Te", "4j", 0.5, 0, 0.3083]], "relaxed_in": "r²SCAN+rVV10", "starting_structure": "a calculated one from the Alexandria database"}, "ground_state": {"method": "r²SCAN+rVV10", "program": "our DFT code", "energy_above_hull_meV_per_atom": 97, "magnetic_order": "none"}, "run_times": {"this_property": ["Our DFT code, r²SCAN+rVV10 single point with Bader charges (5 atoms, 648 k-points): 20 s on 4 vCPUs (AMD EPYC)."]}}